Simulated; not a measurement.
{"formula": "AgGa3(BO3)4", "space_group": "R32", "property": "electric field gradients and quadrupole couplings", "method": {"name": "r²SCAN", "program": "dft", "known_error": "In our tests on 74 crystals, none a known magnet or with a U, 83 quadrupole couplings lay typically 10% from the measured ones, but small ones can be far off, and in four salts with nearly degenerate d orbitals Fe's Mössbauer splittings were mostly 1.6 to 3 times too large."}, "notes": ["The gradients are for atoms at rest. Vzz is the tensor's principal value of largest size. A coupling is the size of eQVzz/h, for the isotope's tabulated quadrupole moment Q (Stone, IAEA, INDC(NDS)-0833, 2021). A site's number counts its element's sites in the structure's order.", "The gradients are those of the magnetic state, whose order, uneven filling of the orbitals or slight distortion can give a site a gradient or an asymmetry that the structure's symmetry forbids. Where it makes a site's atoms differ, the largest is given. An NQR line leaves out the hyperfine field of that order, which would split it.", "The remaining notes are on the crystal's structure and ground state.", "Without a U, r²SCAN can turn an insulating oxide or halide with moments into a metal.", "r²SCAN can give a metal moments that are too large, or that the real one lacks, and can choose the wrong order."], "caution": "Some of these results are doubtful; see the notes after them.", "structure": {"cell": {"a": 9.453, "c": 7.402}, "sites": [["Ag", "3a", 0, 0, 0], ["Ga", "9d", 0.5539, 0, 0], ["B", "3b", 0, 0, 0.5], ["B", "9e", 0.4479, 0, 0.5], ["O", "9e", 0.592, 0, 0.5], ["O", "9e", 0.8547, 0, 0.5], ["O", "18f", 0.0293, 0.2175, 0.182]], "relaxed_in": "r²SCAN", "starting_structure": "a calculated one from the Alexandria database"}, "values": {"sites": {"Ag": {"Vzz_1e21_V_per_m2": 7.84, "asymmetry": 0.0}, "Ga": {"Vzz_1e21_V_per_m2": -1.25, "asymmetry": 0.96, "Vzz_axis": "at 46° to its shortest bond (to O)", "isotope": "69Ga", "quadrupole_coupling_size_MHz": 5.16, "highest_NQR_line_MHz": 2.95}, "B1": {"Vzz_1e21_V_per_m2": 2.87, "asymmetry": 0.0, "isotope": "11B", "quadrupole_coupling_size_MHz": 2.81, "highest_NQR_line_MHz": 1.41}, "B2": {"Vzz_1e21_V_per_m2": 2.74, "asymmetry": 0.04, "isotope": "11B", "quadrupole_coupling_size_MHz": 2.69, "highest_NQR_line_MHz": 1.35}, "O1": {"Vzz_1e21_V_per_m2": -7.5, "asymmetry": 0.53, "isotope": "17O", "quadrupole_coupling_size_MHz": 4.64, "highest_NQR_line_MHz": 1.33}, "O2": {"Vzz_1e21_V_per_m2": -8.46, "asymmetry": 0.41, "isotope": "17O", "quadrupole_coupling_size_MHz": 5.24, "highest_NQR_line_MHz": 1.52}, "O3": {"Vzz_1e21_V_per_m2": -8.0, "asymmetry": 0.07, "isotope": "17O", "quadrupole_coupling_size_MHz": 4.95, "highest_NQR_line_MHz": 1.48}}}, "ground_state": {"method": "r²SCAN", "program": "dft", "energy_above_hull_meV_per_atom": 86, "magnetic_order": "ferromagnetic"}, "notes_on_the_results": {"notes": ["By Löwdin's projections, Ga's p orbital along the axis of Vzz holds 0.43 electrons, and the two across it 0.40 each on average. These counts move charge from anions to cations, so they compare only between sites with like neighbours, and to about 0.03 electron. In our tests an imbalance of under 0.2 electron followed the gradient poorly.", "At Ag, B1, B2, O1, O2 and O3, a coarser mesh of k-points may change the gradient by up to a quarter, or by 0.04 × 10²¹ V/m² where it is small.", "Where the asymmetry is near 1, Vzz's sign and axis say little."]}, "run_times": {"this_property": ["r²SCAN single point with electric field gradients, 2 runs (20 atoms, spin-polarised): 52 s (540 k-points) and 90 s (11×11×11 k-mesh) on 16 vCPUs (AMD EPYC).", "r²SCAN single point (20 atoms, 540 k-points, spin-polarised): 60 s on 16 vCPUs (AMD EPYC).", "Together these used 54 vCPU-minutes."]}}